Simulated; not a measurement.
{"material": "amorphous C₈₆H₁₄ at 2.165 g/cm³", "nominal_atomic_percent": {"C": 86.0, "H": 14.0}, "how_its_cells_were_made": "Learned potentials (NEPs) cooled 6 melts of about 114 atoms (starting temperature 4000 K) at 35 to 560 K/ps, at the stated density. Of several coolings of each, the amorphous one of lowest energy was annealed by the learned potential PET-MAD. The amorphous ones were 4 from NEP89. VASP, in r²SCAN+rVV10 without spin, then relaxed each glass's atoms at 0 K. Springs hindered gas molecules from forming while it was hot. The density is an input. So fast a quench leaves far more dangling bonds than a real film has, and the composition may really crystallise or unmix.", "cell": "Number 1 of 4. One cell's values scatter about the glass's.", "atoms_in_the_cell": {"C": 97, "H": 16}, "structure": {"method": "A learned potential's quench, last relaxed in r²SCAN+rVV10 by our DFT code.", "cubic_cell_side_angstrom": 9.676, "positions_angstrom": {"C": [[3.95, 8.2, 4.06], [0.02, 0.71, 0.24], [0.44, 2.09, 7.21], [7.5, 7.88, 7.16], [8.9, 2.36, 1.77], [1.17, 4.12, 2.18], [4.3, 0.98, 1.44], [0.34, 4.5, 6.52], [7.12, 4.39, 2.6], [7.24, 9.58, 3.74], [6.82, 6.47, 3.93], [5.87, 8.59, 0.63], [2.62, 0.5, 3.07], [8.4, 0.85, 9.17], [1.39, 6.46, 0.36], [9.15, 0.46, 5.83], [0.76, 7.32, 4.26], [4.47, 3.62, 4.24], [2.94, 8.22, 9.35], [8.24, 8.33, 1.81], [3.8, 7.15, 3.23], [2.4, 2.78, 4.94], [5.6, 1.38, 5.25], [6.76, 3.44, 1.56], [4.71, 2.41, 4.98], [4.63, 9.12, 1.15], [7.68, 2.54, 1.04], [1.08, 8.03, 7.89], [8.23, 1.47, 5.43], [6.32, 5.27, 3.46], [3.28, 2.64, 0.25], [6.96, 7.38, 8.41], [5.41, 3.5, 0.92], [3.55, 8.15, 0.92], [6.82, 8.68, 1.67], [1.15, 1.66, 9.5], [3.15, 7.24, 1.91], [1.4, 9.39, 7.36], [7.23, 9.09, 5.19], [3.05, 3.76, 4.18], [4.19, 4.43, 8.6], [4.93, 8.8, 8.12], [9.46, 3.13, 6.52], [4.88, 0.08, 2.49], [4.01, 5.3, 7.48], [8.72, 7.8, 6.6], [0.19, 5.6, 7.51], [6.53, 4.97, 8.82], [2.78, 0.06, 7.36], [3.52, 0.91, 6.44], [4.49, 2.31, 0.85], [7.87, 4.87, 8.93], [5.91, 8.24, 9.0], [0.31, 5.49, 0.25], [1.31, 0.27, 3.58], [8.43, 2.81, 5.68], [8.68, 9.03, 3.14], [1.65, 5.4, 2.77], [4.87, 0.55, 6.2], [7.43, 1.67, 9.6], [0.44, 0.72, 6.78], [2.77, 0.87, 1.63], [3.06, 3.68, 9.03], [2.39, 6.36, 5.88], [9.39, 3.66, 2.24], [1.25, 6.98, 5.67], [0.58, 6.05, 3.53], [6.6, 8.63, 6.37], [1.75, 7.51, 9.06], [8.97, 5.63, 3.61], [3.94, 5.78, 3.67], [2.76, 5.04, 3.68], [5.08, 6.17, 7.25], [3.37, 2.04, 5.58], [1.56, 4.73, 7.36], [5.4, 4.22, 9.24], [2.75, 5.49, 6.88], [5.47, 9.2, 6.88], [6.17, 6.15, 8.07], [9.05, 7.98, 4.21], [6.29, 9.39, 2.7], [5.02, 4.88, 3.88], [0.34, 4.4, 1.06], [1.12, 2.49, 8.38], [8.46, 4.54, 2.88], [2.11, 6.37, 1.6], [0.32, 7.1, 6.97], [7.02, 0.92, 4.86], [3.57, 8.99, 8.31], [9.09, 5.37, 8.78], [2.24, 1.8, 0.64], [1.87, 3.68, 8.33], [8.69, 8.73, 5.45], [8.13, 6.71, 4.06], [0.16, 0.33, 2.86], [3.76, 9.52, 3.45], [9.54, 1.15, 1.68]], "H": [[7.77, 3.57, 5.25], [4.82, 4.18, 1.55], [1.55, 7.89, 3.78], [0.4, 9.38, 0.16], [2.39, 9.6, 1.22], [4.37, 8.06, 5.05], [8.82, 8.6, 0.95], [4.95, 6.96, 6.53], [0.41, 4.86, 5.49], [8.35, 7.25, 1.9], [1.34, 2.63, 4.99], [1.31, 9.52, 4.57], [7.73, 7.16, 9.14], [6.47, 1.7, 9.08], [8.23, 0.21, 8.31], [1.9, 3.32, 2.11]]}}, "density": {"method": "It's an input.", "g_per_cm3": 2.17}, "pressure": {"method": "The static pressure at that density, in r²SCAN+rVV10 by our DFT code.", "known_error": "It was within 1.5 GPa of VASP's in 19 films. It depends on the quench, and isn't a prediction of a deposited film's stress.", "gpa": 5.5}, "thermal_conductivity": {"method": "Calculated by the harmonic theory of Allen and Feldman, in r²SCAN+rVV10 without spin, by our plane-wave PAW DFT code. That relaxed the cell's atoms again at its volume, to 0.003 eV/Å, and found its force constants by perturbation theory, at 500 eV and the k-point (¼, ¼, ¼). They were interpolated to 4×4×4 wavevectors. The long-ranged forces of the Born charges are left out in this cell, where the filled and empty levels at that k-point, which may be a defect's, lie within 0.5 eV, and the levels there are smeared by 0.05 eV. A mode's diffusivity sums its couplings to the others by the heat flux, and we gave that sum's delta function a Gaussian's standard deviation of 2.6 meV, which is four spacings of the lower half of the modes. The modes have Bose–Einstein statistics, and the structure is frozen at every temperature. Anharmonicity, the long free paths of sound waves, any electrons' heat and a film's interfaces are left out.", "known_error": "It failed its check, and can read far too low. For 17 films of silicon nitride, silicon and carbon at room temperature, it gave a median 0.7 of the measured value, and 0.4 to 1.0 for eight in ten. It told them apart no better than one constant does. Hydrogenated silicon came out at a third of the measured value, and a bulk diamond-like carbon at under a tenth. Three carbon films read 0.8 to 1.5 at room temperature, and 0.4 to 0.9 at 100 K.", "cautions": ["Some of these results are doubtful; see the notes after them."], "at_300_k_w_per_m_k": 1.4, "along_x_y_and_z_at_300_k_w_per_m_k": [1.69, 1.39, 1.11], "by_temperature_w_per_m_k": {"100 K": 0.39, "150 K": 0.673, "200 K": 0.946, "250 K": 1.19, "300 K": 1.4, "400 K": 1.71, "500 K": 1.93, "600 K": 2.08}, "notes_on_the_results": {"cautions": ["In this cell, halving or doubling the Gaussian changes the value at 100 K by 15%."]}}, "notes_on_the_results": {"remarks": ["2 of the 6 melts ended with crystallites or stacked layers, and are left out."]}, "run_times": ["r²SCAN+rVV10 relaxation, perturbation theory and Allen–Feldman sums in our DFT code (113 atoms): 397 s on 16 vCPUs (AMD EPYC)."]}